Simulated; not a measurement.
{"formula": "LaSb3O9", "space_group": "Cmcm", "property": "point defect", "of": {"defect": "F on O's site", "site": ["O", "8f", 0, 0.1638, 0.6151]}, "method": {"name": "HSE06 supercell at one k-point, with the atoms held where r²SCAN left them after a search in PBEsol, and corrected for its size", "program": "VASP 6.6.1, with our DFT code for the band gap and the permittivities, and pydefect 0.10.1 for the correction", "known_error": "Twenty donors' levels were 0.13 eV from measured ones on average, but the eight deeper than 0.1 eV were 0.3 off and the worst 1.2."}, "notes": ["VASP then ran HSE06 on three of the defect's structures and on the perfect cell, with the atoms held. Those are the states that were stable in r²SCAN or might become so, and the hybrid hasn't tested any other charge. The valence-band top is the perfect cell's highest level, moved by r²SCAN's step from its k-point to the true top, and the gap of 3.5 eV is HSE06's by our DFT code. These values leave out spin–orbit coupling, which hardly changes the ground state's gap.", "Only the nearest neighbours are listed, so longer bonds may be left out.", "The remaining notes are on the crystal's structure and ground state.", "The gap in r²SCAN is typically 20 to 30% too narrow, by our tests."], "caution": "Some of these results are doubtful; see the notes after them.", "values": {"host_band_gap_eV": 3.51, "stable_charges": null, "transition_levels": [{"charges": "+1/-1", "above_valence_band_eV": null, "below_conduction_band_eV": null}]}, "structure": {"cell": {"a": 6.556, "b": 8.894, "c": 11.816}, "sites": [["La", "4c", 0, 0.2552, 0.25], ["Sb", "4a", 0, 0, 0], ["Sb", "8f", 0, 0.3783, 0.5917], ["O", "4c", 0, 0.5607, 0.25], ["O", "8f", 0, 0.1638, 0.6151], ["O", "8f", 0, 0.3961, 0.074], ["O", "16h", 0.196, 0.112, 0.0984]], "relaxed_in": "r²SCAN", "starting_structure": "a measured one from the Crystallography Open Database"}, "ground_state": {"method": "r²SCAN", "program": "our DFT code", "energy_above_hull_meV_per_atom": 0, "magnetic_order": "none"}, "notes_on_the_results": {"notes": ["Charges from +1 to −1 were calculated, in a supercell of 104 atoms whose images lie 11.0 Å apart. There, at one mean-value k-point, away from Γ, VASP relaxed 13 defect structures with PBEsol, and then, with r²SCAN, the best at each charge that the defect held. A relaxation stops, often at its first step in the second functional, once it is predicted to gain under 4 meV more in the first or 8 meV in the second, and that gain is counted. One that runs out of steps may have up to 50 meV left. The size correction (after Kumagai and Oba) uses a static permittivity of 12.7 to 19.9 by axis. Of three sites it is on the one that is lowest at a charge of +1, by 0.02 and 0.04 eV in PBEsol. Its other charges were started only there, and on another site its levels may differ. Of the five sites that O has, only three were calculated.", "As the Fermi level rises through the gap, the defect's charge seems to go from +1 to −1. (+1/−1) isn't settled: at a charge of 0, the study in r²SCAN, with self-interaction taken out, traps its electron, and the hybrid binds it less than that study does, and by under 0.6 eV if at all, on a structure from that study. Whatever that state's energy, the charges +1 and −1 cross 3.28 eV above the valence-band top and 0.24 eV below the conduction-band bottom, so the donor level is at least that deep. The charge of −1 may not be stable at all, since the state at a charge of 0 may lie lower.", "Counting from the valence-band top, the study from r²SCAN's energies, in the same gap, has (+1/0) at 3.01 eV. That study's energy at a charge of 0 isn't plain r²SCAN's, whose self-interaction tends to spread a carrier. The trapped electron's energy is taken from its orbital, as calculated in the same structure without that carrier. Not all of that study's levels are settled.", "At a charge of +1, it has 2 Sb at 2.02 to 2.19 Å, where O had 2 Sb at 1.93 to 1.99 Å. At a charge of −1, it has 1 Sb at 1.94 Å, where O had 2 Sb at 1.93 to 1.99 Å (of which 1 Sb is now 2.68 Å away), and lies 0.6 Å off the site.", "With self-interaction taken out, the study in r²SCAN traps an electron 0.50 eV from the conduction-band bottom, at a charge of 0. Methods can differ by half an eV or more on such a carrier, even on one structure.", "These further numbers aren't settled. A state at a charge of 0 isn't counted, since a carrier is bound less than in r²SCAN with its self-interaction taken out. If it is counted, then by HSE06's own states, at +1, 0 and −1, (+1/0) lies 0.00 eV inside the conduction band.", "No starting structure put a second electron into the first one's distortion, so a state with two may lie lower than any here, which would deepen its level or add one.", "HSE06 often makes so wide a gap too narrow, by a few tenths of an eV or, in the widest, by over 2 eV, so levels may lie further from one edge or both than is given, and one just inside the true gap may be missed.", "The remaining notes are on the crystal's structure and ground state.", "The crystal's relaxation began in space group P2_1/m with 26 atoms in the primitive cell, and ended within 0.03 Å of the higher symmetry of space group Cmcm."]}, "run_times": {"this_property": ["Our DFT code, r²SCAN single point (26 atoms, 24 k-points): 29 s on 4 vCPUs (Intel Xeon).", "Our DFT code, r²SCAN single point (26 atoms, 120 k-points): 14 s on 16 vCPUs (AMD EPYC).", "Our DFT code, HSE06 single point (26 atoms, 24 k-points): 1.8 min on 16 vCPUs (AMD EPYC).", "Our DFT code, r²SCAN single point with band energies (26 atoms, 72 k-points, bands at 4 k-points): 9 s on 16 vCPUs (AMD EPYC).", "Our DFT code, r²SCAN DFPT Γ-point phonons, permittivity and Born charges with their ground state (26 atoms, 48 k-points, further k-points of its own for the field's response): 2.1 min on 16 vCPUs (AMD EPYC).", "pydefect, finite-size charge corrections, 20 runs: 2 to 4 s each on 4 vCPUs, summing to 47 s.", "Its runs, timed or not, include those on the perfect crystal, and the semilocal search for the defect's structures."]}}